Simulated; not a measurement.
{"formula": "Hf2ZrMn", "space_group": "P4/mmm", "property": "magnetic ground state among collinear orders", "method": {"name": "r²SCAN", "program": "dft", "known_error": "On metals of V to Ni other than oxides and halides in our tests, it told rightly whether a magnet has a net moment or is an antiferromagnet in 82 of 96, made strong magnets' net moments 14% too large on average, and gave moments to 13 of 22 that have no magnetic order. Its competing phases and elements may have used any of our builds. Put on one zero, their energies agreed within 0.13 meV per atom in nine of ten, but about one magnetic run in fifty ended in another state."}, "notes": ["The moments are spins alone, and a site's is that within a sphere whose radius is about 0.4 of its atom's shortest bond.", "The values with spin–orbit coupling rest on a further run, with no atom moved and the spins started along c. All the others leave it out.", "Plain r²SCAN's moments in the antiferromagnetic metals that we tested were about right where the measured ones are large, but 1 to 2 μB too high where those are about 2 μB or less. Plain r²SCAN also gives moments, small or large, to many metals that have no magnetic order."], "caution": "Some of these results are doubtful; see the notes after them.", "values": {"magnetic_order": "antiferromagnetic", "kind_of_order_is_decided_in_this_method": true, "net_moment_μB_per_formula_unit": 0.0, "site_moments_μB": {"Hf": [0.19, -0.19], "Mn": [3.61, -3.61]}, "with_spin_orbit": {"sizes_of_spin_moments_μB": {"Hf": 0.19, "Mn": 3.61}}, "without_it_on_the_same_k_points": {"sizes_of_spin_moments_μB": {"Hf": 0.19, "Mn": 3.61}}, "list_of_orders": [{"order": "the ground state's order (spins opposed in none of the Mn–Mn pairs at 3.15 Å and all at 8.27 Å)", "energy_meV_per_magnetic_atom": -45}, {"order": "parallel spins", "energy_meV_per_magnetic_atom": 0}, {"order": "spins opposed in half of the Mn–Mn pairs at 3.15 Å and all at 8.27 Å", "energy_meV_per_magnetic_atom": 165}, {"order": "spins opposed in all of the Mn–Mn pairs at 3.15 Å and none at 8.27 Å", "energy_meV_per_magnetic_atom": 266}]}, "structure": {"cell": {"a": 3.154, "c": 8.271}, "sites": [["Hf", "2g", 0, 0, 0.2745], ["Zr", "1c", 0.5, 0.5, 0], ["Mn", "1d", 0.5, 0.5, 0.5]], "relaxed_in": "r²SCAN", "starting_structure": "a calculated one from the Alexandria database"}, "ground_state": {"method": "r²SCAN", "program": "dft", "energy_above_hull_meV_per_atom": 102}, "notes_on_the_results": {"notes": ["By their coarse meshes of k-points, the list's energies can be several meV off.", "Spins are parallel out to 7.05 Å, and opposed in all of the Mn–Mn pairs at 8.27 Å and in all at 8.85 Å. The spins form alternating (001) layers, 8.3 Å apart.", "This is the lowest state found from 21 collinear starts. The list's distances and energies, per Mn, are from rougher runs with fewer k-points, on one structure close to the final one. With the two compared states relaxed and with the full k-points, this state lies 48 meV per Mn below parallel spins. The list leaves out further states, from +276 up."]}}